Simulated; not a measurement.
{"film": "amorphous SnO₂", "guest": "Sc", "charge": "+3", "method": "Plane-wave PAW DFT in our DFT code, at Γ, in fixed periodic cells with one added atom of the guest. Many starts were proposed by a learned potential, and r²SCAN found every structure here, with a cutoff of 330 eV, coarse grids and a held total spin. Energies are single points at those structures, with a free spin and the program's search for lower electronic states, in r²SCAN, r²SCAN+rVV10 and PBEsol at 570 eV, and in HSE06 and DD-PBE0 at 510 eV. (The cutoffs are smooth, and the program's warnings quote their upper ends, 10% higher.) Another method may prefer another site, spin or path than r²SCAN's. DD-PBE0 is PBE0 with 1/ε∞ of exact exchange, here 0.23. A full shell with a wide gap was tested for a magnetic state only in r²SCAN. There is no spin–orbit coupling, and no thermal or zero-point term. A cell's highest filled and lowest empty Kohn–Sham levels are given where they lie at the guest, shifted for its images, which can put them outside the gap.", "cells": "The film is modelled by 6 periodic cells, with no surface, which were chosen from 8 for a low energy and a wide gap. First the learned potential PET-MAD-S 1.6 quenched them from the melt at a median rate of about 60 K/ps, with springs to keep hot anions from pairing. r²SCAN, in an earlier build of our DFT code, then aged each by keeping whichever of over 100 local disturbances lowered it, and r²SCAN+rVV10 relaxed it to zero stress. This record uses 2 of them.", "check_against_measurements": "This film and charge haven't been checked. In the method's main check, which it missed, singly charged ions' barriers in SiO₂ and As₂Se₃ were about a quarter too low. Six looser comparisons were from 56% too low to 31% too high, and four disputed or doubtful measurements were missed by factors of 2 to 9.", "known_errors": "Cells' barriers scatter by a median 21% of their mean. A missed chain leaves a barrier too high, and a missed site too low. Searched twice as hard from another seed, 11 barriers under 2.8 eV moved by a mean of 7% (37% at worst). Higher ones are usually too high: 11 moved by a mean of 12% (39% at worst), mostly downwards. The RPA, at r²SCAN's structures, differed from 113 full shells' barriers by a mean of 4%, and VASP's r²SCAN from 14 barriers by 1%. In cells four times as large, 9 barriers at charge +1 moved by a mean of 1.4%, and 3 other saddles weren't found again. Real films have rarer and deeper traps, and other defects, than a few small cells do.", "film_alone": {"atoms_in_a_cell": {"O": 70, "Sn": 35}, "density_g_per_cm3": 6.86, "r²SCAN_permittivity_at_Γ_as_a_median_of_three_cells": {"static": 14.66, "optical": 4.26}, "gap_at_Γ_eV": {"r²SCAN": 1.22, "r²SCAN+rVV10": 1.19, "PBEsol": 0.62, "HSE06": 2.26, "DD-PBE0": 2.8}}, "definitions": "A cell's barrier is the highest top on the lowest chain of hops found that takes the guest from its lowest site to a site at least 10 Å away, and counts from the lowest site. The search, in r²SCAN, pulled the guest from the low sites in many directions, ran elastic bands between some of them, converged the saddles that mattered, and relaxed to both sides of each. The other methods were run only at the first site and r²SCAN's one or two highest tops, so they can miss their own highest. It's that atom's own barrier, with no field and no other defect. The charge is the whole cell's, and the barrier has no correction for its images. The film's strain energy is that of its atoms as they stand, with the guest taken away, over the untouched film. Its lasting change compares the last site with the first, each emptied and relaxed. Two of the film's atoms count as bonded up to 0.33 Å over their covalent radii's sum, unless both are Si, Ge, B or P and they share two or more N, O or C neighbours. A bond is listed as broken or made only if their distance also changes by over 0.5 Å, and a metal's contacts with metals, Si or Ge aren't listed.", "this_charge's_mean_energy_over_the_stablest_at_mid-gap_eV": {"r²SCAN": 0.0, "HSE06": 0.0}, "mean_barrier_eV": {"r²SCAN": 4.63, "r²SCAN+rVV10": 4.62, "PBEsol": 4.17, "HSE06": 4.69, "DD-PBE0": 4.67}, "methods_spread_percent_of_r²SCAN's": 11, "methods_agree_on_the_cells'_order": false, "rates": {"about": "log₁₀ of the rate a second of such a move, from each method's mean barrier, with an assumed prefactor of 10¹³ a second, no field, and the film and the charge unchanged. An error of 0.2 eV is 1.5 powers of ten at 400 °C.", "100 °C": {"r²SCAN": -49.5, "r²SCAN+rVV10": -49.4, "PBEsol": -43.3, "HSE06": -50.3, "DD-PBE0": -50.1, "r²SCAN's_slowest_and_fastest_cells": [-50.2, -48.8]}, "400 °C": {"r²SCAN": -21.7, "r²SCAN+rVV10": -21.6, "PBEsol": -18.2, "HSE06": -22.1, "DD-PBE0": -22.0, "r²SCAN's_slowest_and_fastest_cells": [-22.0, -21.3]}}, "by_cell": {"cell 1": {"search": "4 paths that a learned potential proposed, 409 pulls and 15 bands met 203 sites and 39 converged saddles, in 16,244 force calls, of which the last 5,344 gained little or nothing.", "barrier_eV": {"r²SCAN": 4.58, "r²SCAN+rVV10": 4.6, "PBEsol": 4.26, "HSE06": 4.39, "DD-PBE0": 4.4}, "r²SCAN": {"lowest_site": {"film's_bonds_changed": {"broken": {"Sn–O": 25}, "made": {"Sn–O": 25}}, "neighbours_Å": "O 2.03, O 2.10, O 2.12, O 2.23, O 2.36, O 2.40, O 2.56, O 2.62", "guest's_Bader_charge_e": 2.16, "cell's_moment_μB": 0, "film's_strain_energy_eV": 4.22, "atoms_within_3.6_Å_of_the_guest_xyz": "O 1.70 -0.80 -0.78; O 1.38 1.48 0.59; O -1.05 -1.43 -1.16; O -0.09 1.48 -1.67; O -2.11 -0.46 0.95; O 0.23 -0.09 2.38; O 0.11 -2.36 0.99; O -1.20 2.00 1.19; Sn -1.88 -2.43 0.43; Sn 1.67 2.45 -1.11; Sn -1.76 0.59 2.66; O -2.81 0.73 -1.46; Sn 1.87 -2.72 -0.09; Sn 0.58 2.95 1.76; O 2.50 -1.72 1.72"}, "highest_top": {"distance_from_the_lowest_site_Å": 2.7, "film's_bonds_changed_since_then": {"broken": {"Sn–O": 29}, "made": {"Sn–O": 26}}, "neighbours_Å": "O 1.90, O 1.99, O 2.07, O 2.10, O 2.18, O 2.50", "guest's_Bader_charge_e": 2.06, "cell's_moment_μB": 0, "film's_strain_energy_eV": 5.82, "atoms_within_3.6_Å_of_the_guest_xyz": "O -0.26 1.58 1.01; O 0.20 -1.09 -1.66; O -1.42 0.82 -1.26; O -1.75 -0.59 1.00; O 0.65 -0.81 1.91; O 2.30 0.75 0.64; Sn -0.87 0.30 2.83; Sn -0.58 -2.52 1.53; Sn 2.64 -1.21 0.88; Sn -1.70 2.53 -0.25; O 1.36 -2.75 0.57; O -1.09 -2.96 -0.45; Sn -1.22 -0.29 -2.94; O 2.12 1.44 -2.16; Sn 1.91 -0.75 -2.71; O 3.12 -0.97 -1.15"}, "hops": [{"top_eV": 3.78, "top_is": "the highest point of a pull or a band, as no saddle converged", "neighbours_at_the_top_Å": "O 1.97, O 1.97, O 1.98, O 2.00, O 2.06, O 2.71", "next_site_eV": 0.39, "neighbours_there_Å": "O 1.94, O 2.06, O 2.06, O 2.08, O 2.30, O 2.68", "guest_moves_Å": 0.7, "film's_largest_move_Å": 1.0}, {"top_eV": 3.38, "neighbours_at_the_top_Å": "O 1.93, O 2.06, O 2.11, O 2.14, O 2.20, O 2.20", "next_site_eV": 2.24, "neighbours_there_Å": "O 2.01, O 2.06, O 2.06, O 2.10, O 2.16, O 2.28", "guest_moves_Å": 1.0, "film's_largest_move_Å": 1.9, "lesser_sites_passed": 5}, {"top_eV": 4.58, "neighbours_at_the_top_Å": "O 1.90, O 1.99, O 2.07, O 2.10, O 2.18, O 2.50", "next_site_eV": 1.97, "neighbours_there_Å": "O 1.97, O 2.07, O 2.11, O 2.12, O 2.13, O 2.17", "guest_moves_Å": 3.9, "film's_largest_move_Å": 1.9, "lesser_sites_passed": 3}, {"top_eV": 3.8, "neighbours_at_the_top_Å": "O 1.99, O 2.02, O 2.05, O 2.11, O 2.54, O 2.70", "next_site_eV": 2.14, "neighbours_there_Å": "O 2.06, O 2.14, O 2.21, O 2.21, O 2.29, O 2.32, O 2.35", "guest_moves_Å": 2.2, "film's_largest_move_Å": 2.8, "lesser_sites_passed": 3}, {"top_eV": 4.52, "neighbours_at_the_top_Å": "O 1.91, O 2.12, O 2.13, O 2.17, O 2.22, O 2.22, O 2.87", "next_site_eV": 3.44, "neighbours_there_Å": "O 2.00, O 2.00, O 2.04, O 2.05, O 2.08", "guest_moves_Å": 4.0, "film's_largest_move_Å": 3.0, "lesser_sites_passed": 6}, {"top_eV": 3.99, "neighbours_at_the_top_Å": "O 1.99, O 2.00, O 2.00, O 2.04, O 2.44, O 2.58, O 2.86", "next_site_eV": 3.61, "neighbours_there_Å": "O 2.00, O 2.01, O 2.05, O 2.07, O 2.12, O 2.25", "guest_moves_Å": 1.4, "film's_largest_move_Å": 0.9}], "film's_bonds_changed_at_the_end": {"broken": {"Sn–O": 29}, "made": {"Sn–O": 27}}, "lasting_change_in_the_film_eV": -1.2}}, "cell 2": {"search": "20 paths that a learned potential proposed, 387 pulls and 20 bands met 212 sites and 52 converged saddles, in 19,679 force calls, of which the last 5,154 gained little or nothing. It had gone on from a lower site that was found after it first ended.", "barrier_eV": {"r²SCAN": 4.68, "r²SCAN+rVV10": 4.64, "PBEsol": 4.07, "HSE06": 4.99, "DD-PBE0": 4.94}, "r²SCAN": {"lowest_site": {"film's_bonds_changed": {"broken": {"Sn–O": 23}, "made": {"Sn–O": 15}}, "neighbours_Å": "O 2.01, O 2.06, O 2.09, O 2.10, O 2.19, O 2.24, O 2.93", "guest's_Bader_charge_e": 2.12, "cell's_moment_μB": 0, "film's_strain_energy_eV": 3.21, "atoms_within_3.6_Å_of_the_guest_xyz": "O -0.29 -1.64 -1.12; O -1.34 0.75 -1.38; O 1.52 0.19 -1.42; O 0.34 1.75 1.12; O -0.59 -1.25 1.69; O 1.73 -1.22 0.71; O -2.79 -0.89 0.22; Sn 0.62 -3.08 -0.09; Sn 3.13 -0.20 -0.31; O -2.23 1.11 1.93; O 0.82 2.65 -1.53; Sn -1.38 -0.96 -2.74; Sn -3.03 1.09 -0.15; Sn 1.14 -1.65 2.67; Sn -0.53 1.85 2.94; O 1.01 0.27 3.36; O 3.06 1.72 0.14; Sn 1.45 3.19 0.33"}, "highest_top": {"distance_from_the_lowest_site_Å": 4.1, "film's_bonds_changed_since_then": {"broken": {"Sn–O": 17}, "made": {"Sn–O": 26}}, "neighbours_Å": "O 1.96, O 1.98, O 2.01, O 2.07, O 2.25, O 2.91", "guest's_Bader_charge_e": 2.05, "cell's_moment_μB": 0, "film's_strain_energy_eV": 5.43, "atoms_within_3.6_Å_of_the_guest_xyz": "O 1.32 -0.39 -1.39; O -1.90 -0.31 0.44; O 0.36 1.33 1.46; O 0.53 -1.20 1.61; O -1.08 0.33 -1.95; Sn -1.14 0.47 2.60; Sn -1.97 -1.72 -1.21; O -0.35 -2.82 -0.59; Sn 0.74 1.12 -2.62; Sn 2.04 0.14 2.24; O 3.08 0.05 0.52; O -0.25 2.80 -1.43; Sn 3.06 -1.40 -1.02"}, "hops": [{"top_eV": 3.59, "neighbours_at_the_top_Å": "O 1.84, O 2.10, O 2.12, O 2.27, O 2.31, O 2.32, O 2.41", "next_site_eV": 1.41, "neighbours_there_Å": "O 2.05, O 2.05, O 2.05, O 2.23, O 2.31, O 2.37, O 2.44", "guest_moves_Å": 3.5, "film's_largest_move_Å": 2.9, "lesser_sites_passed": 3}, {"top_eV": 3.68, "neighbours_at_the_top_Å": "O 1.91, O 1.97, O 2.06, O 2.62, O 2.63, O 2.78, O 2.95", "next_site_eV": 2.61, "neighbours_there_Å": "O 1.99, O 2.00, O 2.12, O 2.14, O 2.30, O 2.42", "guest_moves_Å": 2.4, "film's_largest_move_Å": 1.2, "lesser_sites_passed": 2}, {"top_eV": 4.68, "neighbours_at_the_top_Å": "O 1.96, O 1.98, O 2.01, O 2.07, O 2.25, O 2.91", "next_site_eV": 2.26, "neighbours_there_Å": "O 2.01, O 2.10, O 2.14, O 2.15, O 2.23, O 2.29", "guest_moves_Å": 5.0, "film's_largest_move_Å": 1.9, "lesser_sites_passed": 3}, {"top_eV": 4.31, "top_is": "the highest point of a pull or a band, as no saddle converged", "neighbours_at_the_top_Å": "O 1.81, O 2.02, O 2.12, O 2.24, O 2.53, O 2.55, O 2.66, O 2.96", "next_site_eV": 1.52, "neighbours_there_Å": "O 2.03, O 2.10, O 2.13, O 2.21, O 2.24, O 2.26, O 2.37", "guest_moves_Å": 1.3, "film's_largest_move_Å": 1.0}, {"top_eV": 4.13, "neighbours_at_the_top_Å": "O 1.88, O 2.06, O 2.06, O 2.06, O 2.17", "next_site_eV": 3.02, "neighbours_there_Å": "O 2.03, O 2.07, O 2.08, O 2.17, O 2.20, O 2.35, O 2.42", "guest_moves_Å": 3.9, "film's_largest_move_Å": 0.7, "lesser_sites_passed": 2}, {"top_eV": 3.49, "neighbours_at_the_top_Å": "O 1.98, O 2.04, O 2.12, O 2.19, O 2.23, O 2.40, O 2.42", "next_site_eV": 2.72, "neighbours_there_Å": "O 1.98, O 2.07, O 2.09, O 2.23, O 2.27, O 2.34, O 2.60", "guest_moves_Å": 0.2, "film's_largest_move_Å": 1.3}], "film's_bonds_changed_at_the_end": {"broken": {"Sn–O": 14}, "made": {"Sn–O": 20}}, "lasting_change_in_the_film_eV": -0.23}}}, "run_times": ["further relaxations at one charge, in r²SCAN at the searches' cutoff, in our DFT code, 2 runs (106 atoms): 67 to 70 s each on one H100.", "a stretch of the search for hops, in r²SCAN at the searches' cutoff, in our DFT code, 6 runs (106 atoms): 293 to 1,208 s each on one H100.", "searches for saddles and their ends with a learned potential, and not DFT, 6 runs (106 atoms): 494 to 711 s each on one shared H100.", "saddles from proposed paths, in r²SCAN at the searches' cutoff, in our DFT code, 3 runs (106 atoms): 100 to 186 s each on one H100.", "bands that could complete a lower chain, in r²SCAN at the searches' cutoff, in our DFT code, 3 runs (106 atoms): 31 to 65 s each on one H100.", "single points in r²SCAN, with the search for lower states, in our DFT code, 9 runs (105 to 106 atoms): 52 to 890 s each on 8 vCPUs (AMD EPYC 9755).", "single points in r²SCAN, then r²SCAN+rVV10, then PBEsol, with the search for lower states, in our DFT code, 5 runs (106 atoms): 210 to 494 s each on 8 vCPUs (AMD EPYC 9755).", "single points in HSE06, then DD-PBE0, with the search for lower states, in our DFT code, 5 runs (106 atoms): 28 to 36 s each on one H100.", "relaxations of the film with the guest taken out, in r²SCAN at the searches' cutoff, in our DFT code, 3 runs (105 atoms): 279 to 448 s each on 4 vCPUs (AMD EPYC 9755)."]}